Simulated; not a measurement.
{"formula": "FeAu4", "space_group": "I4/mmm", "property": "orbital make-up of the electronic states", "method": {"name": "r²SCAN, with Löwdin's projections of the states", "program": "our DFT code", "known_error": "In our tests on 61 crystals, our DFT code and VASP agreed within 0.05 eV on a centre and 1 point on a share nine times in ten, but another choice of orbitals often changes a share by 10 to 60% of itself, and typically moves a centre by 0.1 eV, or by 0.3 for an early metal's d and 0.7 for a metal's p."}, "notes": ["Our DFT code projects the states on free atoms' orbitals, made orthogonal by Löwdin's method, and our own script averages over energy, so counts and shares are approximate.", "A shell's centre is the mean energy of the middle 80% of its filled states, over all its element's atoms, and its marks are the means around their 10% and 90% points. Its count includes its share of the bonds, so a formally empty shell has one too.", "Energies are from the Fermi level, and states are counted down to −12 eV. A shell may have gaps between its marks, so its centre is a mean and needn't be a level. Weight in a distant band can pull a mark far out, and the centre too.", "Densities of states are of both spins, and are converged to about 5%, except beside narrow peaks and in dips. Those at the Fermi level are averaged over about 0.1 eV, so beside a steep edge they take in its tail.", "The rest of the states lies in shells that aren't named, such as most elements' outer s, or in no orbital, as between the atoms. Most metals' empty p shells aren't projected on, so their neighbours' counts and shares take in part of that weight.", "These states are calculated without spin–orbit coupling, which would split Au 5d.", "The remaining notes are on the crystal's structure and ground state.", "r²SCAN puts the magnetic metals Cr, Fe and Co too low in energy beside many of their compounds, so one that has been made can seem unstable, most of all where that element is among its competing phases.", "r²SCAN can give a metal moments that are too large, or that the real one lacks, and can choose the wrong order."], "values": {"filled_shells": {"Fe 3d": {"electrons_per_atom": 6.6, "centre_eV": -3.33, "lower_mark_eV": -5.7, "upper_mark_eV": -0.6}, "Au 5d": {"electrons_per_atom": 9.7, "centre_eV": -4.51, "lower_mark_eV": -6.5, "upper_mark_eV": -2.4}}, "states_at_the_fermi_level_per_eV_per_atom": 0.42, "mean_states_per_eV_per_atom_in_ranges_from_the_fermi_level": {"−1.5 to 0 eV": 0.45, "−0.3 to 0 eV": 0.42, "0 to 0.3 eV": 0.43, "0 to 1.5 eV": 0.53}, "shares_at_the_fermi_level_percent": {"Fe 3d": 44, "Au 5d": 18, "the rest": 38}, "states_at_the_fermi_level_per_eV_per_atom_of_its_element": {"Fe 3d": 0.93, "Au 5d": 0.095}}, "structure": {"cell": {"a": 2.872, "c": 20.126}, "sites": [["Fe", "2a", 0, 0, 0], ["Au", "4e", 0, 0, 0.1975], ["Au", "4e", 0, 0, 0.4096]], "relaxed_in": "r²SCAN", "starting_structure": "a calculated one from the Alexandria database"}, "ground_state": {"method": "r²SCAN", "program": "our DFT code", "energy_above_hull_meV_per_atom": 31, "magnetic_order": "ferromagnetic"}, "notes_on_the_results": {"notes": ["Within 1.5 eV of the Fermi level the density of states, per eV and atom and averaged over about 0.1 eV, is highest (0.75) at +0.95 eV. Within 1.5 eV of the Fermi level it is lowest (0.30) at the lower end of that range."]}, "run_times": {"this_property": ["Our DFT code, r²SCAN single point with density of states (5 atoms, 12×12×12 k-mesh, 23×23×23 k-mesh for the density of states, spin-polarised): 59 s on 16 vCPUs (AMD EPYC)."]}}